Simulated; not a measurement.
{"film": "Ru", "face": "Ru(10-15)", "precursor": "Ru(cymene)(chd)", "co_reactants": ["O2", "H2"], "abbreviations": {"cymene": "p-cymene, C10H14", "chd": "1,3-cyclohexadiene, C6H8", "C6H6": "benzene, C6H6"}, "about": "A calculated cycle of thermal atomic layer deposition (ALD), in growth on one face of the film itself, so it says nothing of nucleation on another material. Its values are calculated, and use a measurement only where they say so. The precursor and the process may never have been tried, and volatility wasn't calculated. * marks an adsorbed species, (g) a gas and (s) a solid. Formulas show which atoms are joined, and no multiple bonds.", "caveat": "In rev-vdW-DF2's tests of this slab with Cl, CO and an adatom, a finer k-mesh than the energies' moved an energy of adsorption by up to 0.01 eV (0.6%), a wider cell (where the site was the same) by 0.01 eV (0.6%), and more held layers by 0.13 eV (7.0%), where the percentages are of those energies' mean size.", "series": ["Thermal ALD on Ru(10-15) with O2 and then H2, in which the metal's precursor changes", "Thermal ALD on Ru(10-15) from Ru(cymene)(chd), in which the co-reactant changes", "Thermal ALD from Ru(cymene)(chd) and O2 and then H2, in which the film or its face changes"], "conditions": "Ru(cymene)(chd) at 10 Pa for 2 s, then O2 at 100 Pa for 10 s, then H2 at 100 Pa for 10 s, each followed by 5 s in vacuum.", "method": {"slab": "The slab was cut from the crystal at rev-vdW-DF2's lattice (a = 2.711, c = 4.276 Å), and is 7.2 Å thick, with its lowest 50% of atoms held. It has narrow (0001) terraces, between steps of both close-packed sorts.", "dft": "Plane-wave PAW DFT in our DFT code. Each adsorbed fragment and each step was calculated alone on a slab about 11 to 14 Å wide. Learned potentials proposed poses and paths, and rev-vdW-DF2 gave the structures and the adsorbates' harmonic vibrations. r²SCAN+rVV10, optB88-vdW and RPBE are single points on those. optB88-vdW is close kin to rev-vdW-DF2, so their agreement shows little. RPBE has no dispersion, and can leave a molecule unbound on those structures, which acts as a false barrier to its landing, so its kinetics means little for bulky precursors.", "network": "The steps were listed by rule: the loss of each ligand, the scissions of small fragments, chosen transfers of H and of ligands, and the ways to volatile products. A step outside that list may be faster. A metal complex or silane that any of our cycles doses is taken only in the pose in which it lands, even where a step makes it on the face. Some have a form that is lower by 0.2 to about 2 eV, so such a step can be far too slow. A larger ligand breaks down only by the one or two routes that a rough search with the learned potential PET-MAD found easiest, and takes H in one order. That choice matters: for one Ru precursor, adding other cycles' carbon fragments cut the growth 7 to 600 times, and the precursor's own deposition thousands of times.", "rates": "Harmonic transition-state theory, on the adsorbates' own modes less a saddle's lowest, with those under 50 cm⁻¹ raised to that, and ideal gases with their full entropy. There's no tunnelling, and equivalent paths count once. Diffusion and a molecule's landing in its adsorbed state are assumed to have no barrier. An atom joins or leaves a solid, with no barrier, as a bare adatom. On a flat face a lone one usually lies well above the solid, so the last ligand may leave more easily at a real step or island. A metal atom can also do so with one of the face's O, as at a kink, and in a further run with one halogen. Either can give etching, which may or may not be real. Where DFT's layers of a compound film's own elements, or of Al or Zn, gather into islands, atoms also pass straight between those and the solids, which can speed etching as well as growth, though a step's values are a lone adatom's. Other atoms first have to leave theirs.", "simulation": "Our own mean-field rate equations, with 15 sites a nm² and nothing fitted to measurements, ran from the clean face for up to 100 cycles. Residues can go on building up for thousands, so even a growth that isn't marked as still changing may later fall, or stop. By-products never return, one with a metal, Si or B but no C or H leaves no faster than its vapour pressure in that functional allows (where it isn't also a reactant, and the calculated solids and 100 Pa of O2 can make it up; RPBE's is often many powers of ten above the others', and can give false etching), and the face keeps its structure. In a cycle, residues stay on top and block the face, and a solid that their chemical potentials favour is only noted. The precursor was also run by itself, on the steps that all its cycles on this face share, and once more with its metal's carbides, nitrides, oxides and phosphides free to grow and one atomic layer of the film within reach. Any carbon of its own can also become graphite, with no barrier, in a third such run, and in no other. In those three its own O, and its N except on a nitride, are crowded as its other fragments are. No other solid has a surface of its own, so the model can miss the growth of an oxide that ends a real window. The cycles ended sooner only where they repeated exactly, or were very slow to integrate. Any others are marked as still changing if their deposit varied by over 5% plus 0.005 atoms a nm² in the last 30, unless they swing. A swing's mean can depend on the time steps. Bare foreign adatoms that are under 1e-20 a site name no solid, unless the face also holds islands of them, or bare carbon chains.", "crowding": "A fragment's binding weakens as in DFT's layers of it, or of one with the same two or more atoms other than H, and steeply beyond the densest, which a small cell can make too sharp for a large ligand. Any other, and NH3, is raised by the layer's spreading pressure times its van der Waals footprint, and if it's volatile by at most its binding. Any attraction in DFT's layers is left out, unless single atoms gather into islands. A gas with a calculated vapour pressure counts as volatile above 1e-4 Pa, a sharp switch that can itself start or stop the growth. Only this cycle's own layers lend their curves, so another cycle on this face may crowd the same fragment differently. A molecule that may lie on top of the layer takes almost no room, so one that evaporates slowly can pile up past a layer. A metal complex's saddle is raised as its reactants are, and any other by the mean of its two sides. There are no hydrogen bonds between unlike species, so NH3 and H2O are hindered too much. In 5678 of our rev-vdW-DF2 calculations of a fragment or a saddle in a layer of another, made after this rule was chosen, the mean rise was 0.52 eV, and 0.80 eV by this rule, whose mean error was 0.50 eV (77% of the rises' mean size). 40% of those layers were of O, CO, Cl or F, and 75% on pure metals. A full layer can jam, since a step's products need their whole size in it, which can give a false lack of growth. Growth can be very sensitive to those sizes: making one residue 7% smaller cut one cycle's a hundredfold, and giving fragments that differ only in H their own sizes, in place of one, moved some onsets by over 200 K, in several functionals alike. The model also assumes that H crowds only H, that bare metal atoms crowd only each other, that a co-reactant's own O, N, halogen, Si, B, Al or Zn species crowd only each other (but for O beside a halide or oxide precursor), and that all the rest crowd each other. In DFT's layers those groups do crowd each other. The assumption stands in for a real layer's defects and for reactions on top of it, so the groups' amounts can add up to more than a real face holds. One further run has a single group. Where a layer was calculated in two cells, and its lone fragment binds more strongly in the wider one than in the narrower, that gain is left out, as is any smaller repulsion. Here an adsorbed metal atom with two or more O and nothing else is crowded as those O are, since by its footprint it would take the place of a layer of O. DFT's few cells of such oxides among O crowd them less than that, so their escape may be underestimated."}, "checks_against_measurements": ["This model missed our pass mark against published processes (70% of each outcome right, and temperatures within 50 K, better than guessing their median and 75% in order). So did an earlier version, whose cases guided its changes. It ran at its own doses, on flat faces, and is fitted to no case, but wasn't built blind to any. Growth counted, self-limited or not, at any temperature that the paper tried, unless one foreign solid stayed favoured. The figures are rev-vdW-DF2's. Its new cases are too few for a pass. Of 6 processes that grew the metal, it grew it in 3, but all of those are just old cases with one more dose. In 6 that grew an oxide or a nitride, it grew no metal, but nothing else either. For 7 precursors, its temperatures of decomposition were a mean 219 K from the published ones (42% of the absolute temperature; +162 K with its sign), or 120 K (23%; +40 K) if their carbon can become graphite, against 85 K for guessing their median. Many of the published ones are only upper bounds, and one is disputed. On the old cases, which are no test of the changes, it grew the metal in 19 of the 24 that did (RPBE in 4, and rev-vdW-DF2 in 2 if every adsorbate crowds every other), and wrongly in 3 of the 11 that didn't. It was off by 78 K (16%; +58 K) in 18 lowest reported temperatures of growth, against 47 K for guessing, and by 267 K (50%; +255 K) in 8 of decomposition, or 126 K (24%; +37 K) with graphite, against 86 K. Temperatures outside 50 to 650 °C count as those ends, and without graphite 9 of the 15 precursors didn't decompose below 650 °C. Most of the processes that grew the metal burn the ligands of Ru, Rh or Ir, and none confirms the model's growth from a chloride, or of a silicide or an aluminide.", "Against the tabulated enthalpies of 26 whole reactions of 12 precursors (halides, carbonyls and RuO₄), for each molecule of precursor, the mean absolute error was 1.57 eV (47% of the mean size) in rev-vdW-DF2, 1.59 (47%) in r²SCAN+rVV10, 1.94 (57%) in optB88-vdW and 1.76 (52%) in RPBE. Every one was too far uphill in every method, so the methods' spread doesn't show this error. VASP repeated three of them in all but RPBE, and was a further 0.05 to 0.36 eV uphill (2% to 13% of the error). In rev-vdW-DF2, 93 differences between them of over 0.3 eV (5.1 on average) were 15% off, and 95% had the right sign. So rev-vdW-DF2 missed our pass mark (0.5 eV and 15%). For 3 that burn two precursors' ligands, the mean absolute error was 5.53 eV (8.9% of the mean size) in rev-vdW-DF2, 4.46 (7.1%) in r²SCAN+rVV10, 5.67 (9.1%) in optB88-vdW and 4.88 (7.8%) in RPBE. So rev-vdW-DF2 missed our pass mark (the same).", "Against 15 barriers of small molecules on Ru, Rh, Ir and NiAl, derived from measurements (three are those of functionals that match molecular beams, one of them RPBE), the mean absolute error was 0.41 eV (46% of the mean size) in rev-vdW-DF2, 0.50 (55%) in r²SCAN+rVV10, 0.35 (39%) in optB88-vdW and 0.16 (18%) in RPBE. On average rev-vdW-DF2 put the 7 from the gas 0.56 eV (77%) too low, the 5 splittings on the surface 0.29 eV (31%) too low and the 3 recombinations 0.28 eV (22%) too high. In rev-vdW-DF2, 29 differences between them of over 0.2 eV (0.87 on average) were 58% off, and 86% had the right sign. So rev-vdW-DF2 missed our pass mark (0.2 eV and 25%, with differences under 50% off and 85% right in sign). RPBE met it. Trends between faces are barely tested. No measured case had a halogen, a precursor or a large ligand, or was on Mo or a silicide.", "Against 9 binding energies of H, O and small molecules on Ru, Rh and Ir, derived from measurements, the mean absolute error was 0.33 eV (29% of the mean size) in rev-vdW-DF2, 0.49 (43%) in r²SCAN+rVV10, 0.33 (29%) in optB88-vdW and 0.29 (25%) in RPBE. In rev-vdW-DF2, all of them were too strong. RPBE's error is mostly that of NH₃ and two alkanes, which it binds too weakly or not at all. In rev-vdW-DF2, 7 differences between them of over 0.2 eV (0.61 on average) were 25% off, and 100% had the right sign. So rev-vdW-DF2 missed our pass mark (0.2 eV and 25%, with differences under 50% off and 85% right in sign). Trends between faces are barely tested. No measured case had a halogen, a precursor or a large ligand, or was on Mo or a compound."], "this_network": {"fragments": 134, "steps": {"with a saddle": 226, "with an estimated top": 3}, "layers": 12}, "how_steps_are_given": "All are for the bare face, and count from reactants that lie apart, so crowding changes them. A rate is the constant times each reactant's coverage, and a landing's is for one site at its dose's pressure. The bonds and the prefactor are rev-vdW-DF2's, and the prefactor goes with the electronic barrier at 300 °C. The lists of fastest steps rank only scissions, chosen transfers and desorption, and not additions or most other reverse steps, which may be faster.", "cycle": {"simulation": "rev-vdW-DF2's at 275 °C", "outcome": "self-limited growth", "its last cycle's balance for each Ru atom, to two figures, without traces but with side reactions, which an endless supply of gas can make huge": "Ru(cymene)(chd)(g) + 1.7 H2(g) + 1.8 O2(g) → Ru(s) + cyclo[C(C(CH2)(CH3))CHCHC(CH3)CHCH](g) + C6H6(g) + 3.7 H2O(g)", "doubt": "For its gases to leave at 275 °C, the model's crowding has to weaken their binding: cyclo[C(C(CH2)(CH3))CHCHC(CH3)CHCH]'s by at least 1.7 eV. On a real face they may stay, or react in another way.", "route": "One closed route along that cycle's net flows, for one unit of Ru. Others run beside it, so its net reaction needn't be the balance. On balance this route takes up no H2.", "net": {"reaction": "Ru(cymene)(chd)(g) + O2(g) → Ru(s) + cyclo[C(C(CH2)(CH3))CHCHC(CH3)CHCH](g) + C6H6(g) + 2 H2O(g)", "electronic energy, and free energy at 200, 300 and 400 °C with each gas at 1 bar, in eV": {"rev-vdW-DF2": [-4.41, -6.13, -6.47, -6.81], "r²SCAN+rVV10": [-4.24, -5.96, -6.3, -6.64], "optB88-vdW": [-4.47, -6.2, -6.54, -6.88], "RPBE": [-4.81, -6.53, -6.88, -7.22]}, "agreement": "The functionals agree on the sign at 300 °C, where they differ by up to 0.58 eV, or 9% of its mean size.", "by_other_methods": {"about": "Enthalpy at 298 K, partly from measurement. The gases and the solid's free atoms are in each method, in Gaussians, with rev-vdW-DF2's vibrations. It has no spin–orbit coupling, whose lowering of a heavy atom would put deposition further downhill. No rate or simulation uses it. Against the tabulated enthalpies of 12 reductions of gaseous halides and oxides by H₂, the mean absolute error was 0.46 eV (20% of the mean size) in ωB97M-V, 0.55 (23%) in ωB97M(2) and 0.35 (15%) in CCSD(T). So ωB97M-V missed our pass mark (0.5 eV and 15%). On the 26 reactions by which the slabs' methods were checked, the mean absolute error was 0.72 eV (21% of the mean size) in ωB97M-V, 0.85 (25%) in ωB97M(2) and 0.32 (9.4%) in CCSD(T). On the 3 that burn ligands, the mean absolute error was 1.68 eV (2.7% of the mean size) in ωB97M-V, 1.68 (2.7%) in ωB97M(2) and 0.32 (2.1%) in CCSD(T) (on the 1 that gave a value). No scored case had Rh or Ir.", "enthalpy_at_25_°C_eV": {"CCSD(T)": -4.47, "ωB97M-V": -4.97, "ωB97M(2)": -3.96}}}, "doses": [{"dose": "Ru(cymene)(chd)", "sum": "Ru(cymene)(chd)(g) → Ru(s) + cyclo[C(C(CH2)(CH3))CHCHC(CH3)CHCH](g) + C6H6(g) + 2 H2(g)", "steps": [{"step": "Ru(cymene)(chd)(g) → Ru(cymene)(chd)*", "rev-vdW-DF2": [-5.67, 0.0, 3.7, 3.6, 3.6], "r²SCAN+rVV10": [-6.4, 0.0, 3.7, 3.6, 3.6], "optB88-vdW": [-5.51, 0.0, 3.7, 3.6, 3.6], "RPBE": [-2.05, 0.0, 3.7, 3.6, 3.6]}, {"step": "Ru(cymene)(chd)* → Ru(cyclo[CH2CHCHCHCHCH])(cymene)* + H*", "rev-vdW-DF2": [-0.57, 0.08, 13.0, 13.0, 13.0], "r²SCAN+rVV10": [-0.65, 0.05, 13.0, 13.1, 13.1], "optB88-vdW": [-0.54, 0.15, 12.3, 12.4, 12.4], "RPBE": [-0.55, 0.2, 11.8, 11.9, 12.1], "bonds_at_the_saddle": "C–H 1.37 Å", "log10_prefactor": 13.7}, {"step": "Ru(cyclo[CH2CHCHCHCHCH])(cymene)* → Ru(cymene)* + cyclo[CH2CHCHCHCHCH]*", "rev-vdW-DF2": [-0.61, 0.38, 8.8, 9.5, 10.1], "r²SCAN+rVV10": [-0.73, 0.43, 8.2, 9.0, 9.7], "optB88-vdW": [-0.62, 0.3, 9.6, 10.2, 10.6], "RPBE": [-0.77, 0.23, 10.4, 10.8, 11.2], "bonds_at_the_saddle": "Ru–C 3.14 Å", "log10_prefactor": 12.9}, {"step": "Ru(cymene)* → Ru(cyclo[C(CH(CH2)(CH3))CHCHC(CH3)CHCH])* + H*", "rev-vdW-DF2": [-0.36, 0.41, 9.9, 10.4, 10.9], "r²SCAN+rVV10": [-0.4, 0.46, 9.4, 10.0, 10.5], "optB88-vdW": [-0.36, 0.45, 9.5, 10.1, 10.6], "RPBE": [-0.36, 0.31, 11.0, 11.3, 11.6], "bonds_at_the_saddle": "C–H 1.49 Å", "log10_prefactor": 14.0}, {"step": "Ru(cyclo[C(CH(CH2)(CH3))CHCHC(CH3)CHCH])* → Ru* + cyclo[C(CH(CH2)(CH3))CHCHC(CH3)CHCH]*", "rev-vdW-DF2": [0.18, 4.2, 5.9, 7.0], "r²SCAN+rVV10": [0.2, 1.01, 3.5, 5.2, 6.5], "optB88-vdW": [0.18, 1.02, 3.3, 5.1, 6.3], "RPBE": [0.03, 1.14, 2.0, 4.0, 5.4], "bonds_at_the_saddle": "Ru–C 3.01 Å", "log10_prefactor": 14.1}, {"step": "cyclo[C(CH(CH2)(CH3))CHCHC(CH3)CHCH]* → cyclo[C(C(CH2)(CH3))CHCHC(CH3)CHCH]* + H*", "rev-vdW-DF2": [-0.66, 0.33, 10.4, 10.8, 11.1], "r²SCAN+rVV10": [-0.75, 0.36, 10.0, 10.5, 10.8], "optB88-vdW": [-0.61, 0.44, 9.2, 9.8, 10.3], "RPBE": [-0.44, 0.65, 7.0, 8.0, 8.7], "bonds_at_the_saddle": "C–H 1.47 Å", "log10_prefactor": 13.7}, {"step": "cyclo[C(C(CH2)(CH3))CHCHC(CH3)CHCH]* → cyclo[C(C(CH2)(CH3))CHCHC(CH3)CHCH](g)", "rev-vdW-DF2": [4.01, 4.01, -22.7, -15.3, -10.1], "r²SCAN+rVV10": [4.55, 4.55, -28.5, -20.1, -14.2], "optB88-vdW": [3.84, 3.84, -20.9, -13.8, -8.8], "RPBE": [1.7, 1.7, 1.9, 5.0, 7.2], "log10_prefactor": 20.0}, {"step": "cyclo[CH2CHCHCHCHCH]* → C6H6* + H*", "rev-vdW-DF2": [-0.55, 0.32, 10.6, 10.9, 11.2], "r²SCAN+rVV10": [-0.59, 0.34, 10.3, 10.7, 11.0], "optB88-vdW": [-0.48, 0.42, 9.5, 10.0, 10.5], "RPBE": [-0.33, 0.55, 8.1, 8.9, 9.5], "bonds_at_the_saddle": "C–H 1.42 Å", "log10_prefactor": 13.7}, {"step": "C6H6* → C6H6(g)", "rev-vdW-DF2": [2.53, 2.53, -10.4, -5.7, -2.5], "r²SCAN+rVV10": [2.88, 2.88, -14.1, -8.8, -5.1], "optB88-vdW": [2.37, 2.37, -8.6, -4.2, -1.2], "RPBE": [0.93, 0.93, 6.7, 8.4, 9.5], "log10_prefactor": 16.6}, {"step": "2 H* → H2*, with no saddle by assumption", "times": "2", "note": "Many starts of H2* fell apart as they relaxed on the learned potential PET-MAD, so the simulation lets it split and rejoin with no saddle, beside any path that has one. DFT didn't test that.", "reaction_energy_eV": {"rev-vdW-DF2": 0.68, "r²SCAN+rVV10": 0.75, "optB88-vdW": 0.67, "RPBE": 0.64}}, {"step": "H2* → H2(g)", "times": "2", "rev-vdW-DF2": [0.61, 0.61, 7.9, 9.0, 9.7], "r²SCAN+rVV10": [0.76, 0.76, 6.3, 7.6, 8.5], "optB88-vdW": [0.55, 0.55, 8.5, 9.5, 10.1], "RPBE": [0.41, 0.41, 10.0, 10.7, 11.1], "log10_prefactor": 14.3}, {"step": "Ru* → Ru(s)", "reaction_energy_eV": {"rev-vdW-DF2": -0.42, "r²SCAN+rVV10": -0.42, "optB88-vdW": -0.39, "RPBE": -0.36}}]}, {"dose": "O2", "sum": "O2(g) → 2 O*", "steps": [{"step": "O2(g) → O2*", "rev-vdW-DF2": [-2.83, 0.0, 5.2, 5.1, 5.1], "r²SCAN+rVV10": [-2.8, 0.0, 5.2, 5.1, 5.1], "optB88-vdW": [-2.86, 0.0, 5.2, 5.1, 5.1], "RPBE": [-2.23, 0.0, 5.2, 5.1, 5.1]}, {"step": "O2* → 2 O*, with no saddle by assumption", "note": "Many starts of O2* fell apart as they relaxed on the learned potential PET-MAD, so the simulation lets it split and rejoin with no saddle, beside any path that has one. DFT didn't test that.", "reaction_energy_eV": {"rev-vdW-DF2": -3.57, "r²SCAN+rVV10": -3.83, "optB88-vdW": -3.57, "RPBE": -3.41}}]}, {"dose": "H2", "sum": "2 H2(g) + 2 O* → 2 H2O(g)", "steps": [{"step": "H2(g) → H2*", "times": "2", "rev-vdW-DF2": [-0.61, 0.0, 5.8, 5.7, 5.7], "r²SCAN+rVV10": [-0.76, 0.0, 5.8, 5.7, 5.7], "optB88-vdW": [-0.55, 0.0, 5.8, 5.7, 5.7], "RPBE": [-0.41, 0.0, 5.8, 5.7, 5.7]}, {"step": "H2* → 2 H*, with no saddle by assumption", "times": "2", "note": "Many starts of H2* fell apart as they relaxed on the learned potential PET-MAD, so the simulation lets it split and rejoin with no saddle, beside any path that has one. DFT didn't test that.", "reaction_energy_eV": {"rev-vdW-DF2": -0.68, "r²SCAN+rVV10": -0.75, "optB88-vdW": -0.67, "RPBE": -0.64}}, {"step": "H* + O* → OH*", "times": "2", "rev-vdW-DF2": [0.39, 1.27, 0.4, 2.7, 4.3], "r²SCAN+rVV10": [0.43, 1.38, -0.8, 1.6, 3.4], "optB88-vdW": [0.38, 1.32, -0.2, 2.2, 3.9], "RPBE": [0.34, 1.34, -0.4, 2.0, 3.7], "bonds_at_the_saddle": "O–H 1.42 Å", "log10_prefactor": 13.8}, {"step": "OH* + H* → H2O*", "times": "2", "rev-vdW-DF2": [0.83, 1.33, -0.3, 2.0, 3.7], "r²SCAN+rVV10": [0.91, 1.45, -1.6, 1.0, 2.8], "optB88-vdW": [0.84, 1.39, -0.9, 1.5, 3.3], "RPBE": [0.77, 1.46, -1.8, 0.8, 2.7], "bonds_at_the_saddle": "O–H 1.33 Å", "log10_prefactor": 13.7}, {"step": "H2O* → H2O(g)", "times": "2", "rev-vdW-DF2": [0.84, 0.84, 6.6, 8.0, 9.0], "r²SCAN+rVV10": [1.0, 1.0, 4.9, 6.6, 7.8], "optB88-vdW": [0.83, 0.83, 6.7, 8.1, 9.0], "RPBE": [0.41, 0.41, 11.2, 11.8, 12.2], "log10_prefactor": 15.4}]}]}, "competing_reactions": {"fastest_steps_of_each_reactant_and_ligand": {"Ru(cymene)(chd)*": [{"step": "Ru(cymene)(chd)* → Ru(cyclo[CH2CHCHCHCHCH])(cymene)* + H*", "values": "as above"}, {"step": "Ru(cymene)(chd)* → Ru(cymene)* + chd*", "rev-vdW-DF2": [-0.77, 0.48, 8.1, 9.1, 9.8], "r²SCAN+rVV10": [-0.89, 0.54, 7.6, 8.6, 9.4], "optB88-vdW": [-0.81, 0.39, 9.1, 9.9, 10.5], "RPBE": [-1.01, 0.23, 10.9, 11.4, 11.7], "bonds_at_the_saddle": "Ru–C 3.18 Å", "log10_prefactor": 13.4}, {"step": "Ru(cymene)(chd)* → Ru(cyclo[C(CH(CH2)(CH3))CHCHC(CH3)CHCH])(chd)* + H*", "rev-vdW-DF2": [0.08, 0.7, 6.4, 7.4, 8.2], "r²SCAN+rVV10": [-0.01, 0.65, 6.8, 7.8, 8.5], "optB88-vdW": [0.16, 0.8, 5.3, 6.5, 7.4], "RPBE": [0.28, 1.01, 3.0, 4.6, 5.8], "bonds_at_the_saddle": "C–H 1.56 Å", "log10_prefactor": 13.5}, {"step": "Ru(cymene)(chd)* → Ru(cymene)(chd)(g)", "rev-vdW-DF2": [5.67, 5.67, -42.0, -31.3, -23.8], "r²SCAN+rVV10": [6.4, 6.4, -49.8, -37.7, -29.3], "optB88-vdW": [5.51, 5.51, -40.3, -29.9, -22.6], "RPBE": [2.05, 2.05, -3.5, 0.5, 3.3], "log10_prefactor": 18.5}], "O2*": [{"step": "O2* → 2 O*", "rev-vdW-DF2": [-3.57, 0.0, 13.0, 13.0, 13.0], "r²SCAN+rVV10": [-3.83, 0.02, 12.8, 12.9, 12.9], "optB88-vdW": [-3.57, 0.0, 13.0, 13.1, 13.1], "RPBE": [-3.41, 0.0, 13.0, 13.1, 13.1], "bonds_at_the_saddle": "O–O 1.51 Å", "log10_prefactor": 13.1}, {"step": "O2* → O2(g)", "rev-vdW-DF2": [2.83, 2.83, -13.4, -8.3, -4.7], "r²SCAN+rVV10": [2.8, 2.8, -13.1, -8.0, -4.4], "optB88-vdW": [2.86, 2.86, -13.8, -8.6, -4.9], "RPBE": [2.23, 2.23, -7.0, -3.0, -0.2], "log10_prefactor": 16.6}], "H2*": [{"step": "H2* → 2 H*, with no saddle by assumption", "values": "as above"}, {"step": "H2* → 2 H*", "rev-vdW-DF2": [-0.68, 0.11, 12.3, 12.5, 12.6], "r²SCAN+rVV10": [-0.75, 0.07, 12.7, 12.8, 12.8], "optB88-vdW": [-0.67, 0.12, 12.1, 12.3, 12.4], "RPBE": [-0.64, 0.13, 12.1, 12.2, 12.4], "bonds_at_the_saddle": "H–H 1.23 Å", "log10_prefactor": 13.4}, {"step": "H2* → H2(g)", "values": "as above"}], "cymene*": [{"step": "cymene* → cyclo[C(CH(CH2)(CH3))CHCHC(CH3)CHCH]* + H*", "rev-vdW-DF2": [-0.39, 0.42, 9.8, 10.4, 10.8], "r²SCAN+rVV10": [-0.42, 0.48, 9.2, 9.9, 10.4], "optB88-vdW": [-0.37, 0.47, 9.3, 10.0, 10.4], "RPBE": [-0.42, 0.49, 9.1, 9.8, 10.3], "bonds_at_the_saddle": "C–H 1.52 Å", "log10_prefactor": 14.1}, {"step": "cymene* + O* → cyclo[C(CH(CH2)(CH3))CHCHC(CH3)CHCH]* + OH*", "rev-vdW-DF2": [0.0, 1.5, -1.7, 0.8, 2.6], "r²SCAN+rVV10": [0.01, 1.57, -2.4, 0.3, 2.1], "optB88-vdW": [0.0, 1.57, -2.4, 0.3, 2.2], "RPBE": [-0.08, 1.78, -4.6, -1.6, 0.6], "bonds_at_the_saddle": "C–H 1.52 Å, H–O 1.23 Å", "log10_prefactor": 14.1}, {"step": "cymene* → cymene(g)", "rev-vdW-DF2": [2.9, 2.9, -11.4, -6.0, -2.2], "r²SCAN+rVV10": [3.42, 3.42, -16.9, -10.5, -6.1], "optB88-vdW": [2.76, 2.76, -9.9, -4.7, -1.2], "RPBE": [0.64, 0.64, 12.7, 13.1, 13.1], "log10_prefactor": 19.5}], "chd*": [{"step": "chd* → cyclo[CH2CHCHCHCHCH]* + H*", "rev-vdW-DF2": [-0.41, 0.24, 11.3, 11.6, 11.7], "r²SCAN+rVV10": [-0.49, 0.23, 11.4, 11.6, 11.8], "optB88-vdW": [-0.36, 0.32, 10.4, 10.8, 11.1], "RPBE": [-0.31, 0.35, 10.1, 10.6, 10.9], "bonds_at_the_saddle": "C–H 1.44 Å", "log10_prefactor": 13.6}, {"step": "chd* → chd(g)", "rev-vdW-DF2": [3.05, 3.05, -14.5, -8.9, -5.0], "r²SCAN+rVV10": [3.44, 3.44, -18.6, -12.3, -7.9], "optB88-vdW": [2.97, 2.97, -13.6, -8.1, -4.4], "RPBE": [1.6, 1.6, 0.9, 3.8, 5.8], "log10_prefactor": 17.9}]}, "the_precursor_alone": {"about": "One dose and purge of the precursor on the clean face at 400 °C, in rev-vdW-DF2's simulation.", "gases_given_off_less_taken_up_per_nm2": {"H2(g)": 12, "Ru(cymene)(chd)(g)": -1.9, "C6H6(g)": 0.82, "cyclo[C(C(CH2)(CH3))CHCHC(CH3)CHCH](g)": 0.54}, "left_on_each_nm2": {"CCHCHCC*": 1.8, "CC(C)CHCHCC*": 0.95, "cyclo[C(C(C)(CH2))CCC(CH2)CHCH]*": 0.26, "cyclo[C(C)CCC(CC)CHCH]*": 0.17, "CHCHC*": 0.17}, "doubt": "For its gases to leave at 400 °C, the model's crowding has to weaken their binding: cyclo[C(C(CH2)(CH3))CHCHC(CH3)CHCH]'s by at least 1.2 eV. On a real face they may stay, or react in another way.", "one_of_its_routes": "Ru(cymene)(chd)(g) → Ru(s) + cyclo[C(C(CH2)(CH3))CHCHC(CH3)CHCH](g) + C6H6(g) + 2 H2(g)", "steps": [{"step": "Ru(cymene)(chd)(g) → Ru(cymene)(chd)*", "values": "as above"}, {"step": "Ru(cymene)(chd)* → Ru(cyclo[CH2CHCHCHCHCH])(cymene)* + H*", "values": "as above"}, {"step": "Ru(cyclo[CH2CHCHCHCHCH])(cymene)* → Ru(cymene)* + cyclo[CH2CHCHCHCHCH]*", "values": "as above"}, {"step": "Ru(cymene)* → Ru(cyclo[C(CH(CH2)(CH3))CHCHC(CH3)CHCH])* + H*", "values": "as above"}, {"step": "Ru(cyclo[C(CH(CH2)(CH3))CHCHC(CH3)CHCH])* → Ru* + cyclo[C(CH(CH2)(CH3))CHCHC(CH3)CHCH]*", "values": "as above"}, {"step": "cyclo[C(CH(CH2)(CH3))CHCHC(CH3)CHCH]* → cyclo[C(C(CH2)(CH3))CHCHC(CH3)CHCH]* + H*", "values": "as above"}, {"step": "cyclo[C(C(CH2)(CH3))CHCHC(CH3)CHCH]* → cyclo[C(C(CH2)(CH3))CHCHC(CH3)CHCH](g)", "values": "as above"}, {"step": "cyclo[CH2CHCHCHCHCH]* → C6H6* + H*", "values": "as above"}, {"step": "C6H6* → C6H6(g)", "values": "as above"}, {"step": "2 H* → H2*, with no saddle by assumption", "times": "2", "values": "as above"}, {"step": "H2* → H2(g)", "times": "2", "values": "as above"}, {"step": "Ru* → Ru(s)", "values": "as above"}]}, "by_thermodynamics": {"about": "Each reactant's most favourable overall reaction by itself or with the film, whatever its rate, among the calculated solids and this network's gases, by rev-vdW-DF2's free energy at 300 °C.", "Ru(cymene)(chd)": {"reaction": "Ru(cymene)(chd)(g) → Ru(s) + 21/2 C(s) + 11/2 CH4(g)", "electronic energy, and free energy at 200, 300 and 400 °C with each gas at 1 bar, in eV": {"rev-vdW-DF2": [-5.54, -8.63, -9.2, -9.75], "r²SCAN+rVV10": [-5.69, -8.79, -9.35, -9.9], "optB88-vdW": [-5.72, -8.81, -9.38, -9.93], "RPBE": [-4.89, -7.99, -8.55, -9.1]}, "agreement": "The functionals agree on the sign at 300 °C, where they differ by up to 0.83 eV, or 9% of its mean size."}, "O2": {"reaction": "Ru(s) + O2(g) → RuO2(s)", "electronic energy, and free energy at 200, 300 and 400 °C with each gas at 1 bar, in eV": {"rev-vdW-DF2": [-3.52, -2.56, -2.37, -2.18], "r²SCAN+rVV10": [-3.73, -2.77, -2.58, -2.4], "optB88-vdW": [-3.79, -2.83, -2.64, -2.45], "RPBE": [-2.5, -1.54, -1.35, -1.16]}, "agreement": "The functionals agree on the sign at 300 °C, where they differ by up to 1.29 eV, or 58% of its mean size."}, "H2": "none"}, "decomposition_in_the_gas": {"method": "Single points in Gaussian bases in our DFT code, on PBE0-D3(BJ) structures, for the single steps that a search with the learned potential OrbMol-v2 found likeliest. Saddles have transition-state theory's rates, and bonds that break without one a ceiling, from rejoining at every collision. The rates are for 10 Pa of the vapour in 100 Pa of N2, and are forward ones alone, so less is lost where the products rejoin. Surfaces, chains and routes of several steps aren't counted, and can be far faster. Against 5 measured rates of silanes' and aluminium alkyls' eliminations at high pressure, the rates were off by a mean factor of 18.1 in ωB97M-V, 19.8 in PBE0-D3(BJ) and 86.0 in r²SCAN-D4. As free-energy barriers, in ωB97M-V, 8 differences between them of over 0.2 eV (0.68 on average) were 29% off, and 100% had the right sign. So ωB97M-V missed our pass mark (tenfold, with differences under 50% off and 85% right in sign). No transition metal's rate was checked, nor the slowing at low pressure. These rates aren't in the simulation.", "Ru(cymene)(chd)": {"fastest_at_400_°C": "Ru(cymene)(chd) → Ru(chd) + cymene", "doubts": ["A cyclic diene can pass its hydrogens to the metal and on to another ligand, or lose them as H2, in several steps, which the total lacks.", "Some of these results are doubtful; see the notes after them."], "log10 of a ceiling on the calculated channels' forward rate per second at 200, 300 and 400 °C": {"ωB97M-V": [-13.9, -7.8, -3.6], "PBE0-D3(BJ)": [-13.5, -7.5, -3.4], "r²SCAN-D4": [-11.9, -6.4, -2.5], "ωB97M(2)": [-17.7, -11.2, -6.6]}, "notes_on_the_results": {"doubts": ["ωB97M-V's energy of Ru(cymene)(chd) → Ru(chd) + cymene is 34 kJ/mol below CCSD(T)'s 356 (both electronic), so the main value is unsure.", "The energy of Ru(cymene)(chd) → Ru(chd) + cymene by ωB97M(2) lies 53 kJ/mol outside the other functionals' 318 to 325 (all electronic). Either side may be wrong."]}}, "O2": {"fastest_at_400_°C": "O2 → 2 O", "log10 of a ceiling on the calculated channels' forward rate per second at 200, 300 and 400 °C": {"ωB97M-V": [-48.3, -38.7, -32.0], "PBE0-D3(BJ)": [-49.1, -39.4, -32.5], "r²SCAN-D4": [-51.4, -41.2, -34.1], "ωB97M(2)": [-47.9, -38.4, -31.7], "CCSD(T)": [-45.8, -36.6, -30.2]}}, "H2": {"fastest_at_400_°C": "H2 → 2 H", "log10 of a ceiling on the calculated channels' forward rate per second at 200, 300 and 400 °C": {"ωB97M-V": [-39.8, -31.6, -25.8], "PBE0-D3(BJ)": [-38.0, -30.1, -24.5], "r²SCAN-D4": [-39.4, -31.3, -25.6], "ωB97M(2)": [-39.8, -31.6, -25.8], "CCSD(T)": [-40.2, -31.9, -26.1]}}}}, "simulated_growth": {"about": "Simulated every 25 °C. Growth is the metal's atoms a nm² in the last cycle, and counts from 0.15. That deposit may then still be changing, by tenfold or more. What one reactant deposits otherwise is named at about that share, and etching is a net loss of the metal. Such rates assume an endless supply of gas. Self-limited growth needn't be saturated, since the cycle may clear the residues that stop a reactant by itself. A window is where growth is self-limited, the metal's share of the deposit is within 9 at.% of the film's, the precursor doesn't go on depositing with its residues, and no foreign solid is named. One is named only if it's favoured at the end of every dose (in unlimited growth, of the precursor's), among the elements and the incomplete set of compounds, nearly all binary, that were calculated. The face also has to hold over one atom a nm² of each of its foreign elements, even if only in whole ligands, so a solid may be favoured within a window too. Of several, the one that gains most for each of its atoms is named, though another may be more stable. Wherever growth passed those tests as self-limited, up to five cycles were also run with the precursor's dose 100 times as long, and likewise with that of any co-reactant with Al or Zn. The precursor's part of a deposit is its metal, and that co-reactant's is all the rest. Unless that part was then under 4.5 atoms a nm², or under 7.5 times the usual growth, whole runs followed with the dose 10 and 100 times as long, and one that swings gives its mean. A rise from one length to the next is steep if each usual dose's length adds over 0.15 atoms a nm², and over a quarter of the usual growth. Growth doesn't count as self-limited where that part passes 45 atoms a nm² (80 for the precursor on a metal, with a co-reactant of Si or B, or with one of Al or Zn where the precursor alone deposits under 0.15) with or after a steep rise, even if it then levels off. Where the hundredfold dose gave under 45, but over 13.5 and over 22.5 times the usual growth, a dose 1,000 times as long was run too, which counts only if its own rise is steep. All those runs start from the clean face, which a longer dose can poison sooner, so a rise can be missed. The amounts are given up to 400 °C, and not for the further runs. All four functionals put every checked deposition from a halide, a carbonyl or RuO4 too far uphill, by about half of its enthalpy's mean size, so a lack of growth, or etching, may be false even where they agree.", "doubt": "At 150 °C in optB88-vdW; 100 °C in RPBE the deposit rises in step with the precursor's dose, though the precursor alone deposits almost nothing. That run has only the shared steps, and may crowd the precursor's own O, N or Si differently, so either result may be false. In the model all sites are alike, and each fragment and top has the best place that was found, so on this face every site can act as the step's edge, and the terraces have no paths of their own. As the precursor lands, a ligand already lets go of much of its hold on the metal, so its binding includes that, and its first barriers aren't those of the whole molecule. Whether a search finds such a form is partly chance, and can make similar precursors' binding differ by over 2 eV. The precursor's carbon has no sink in the model's main runs, so any that stays shuts the face, and limits the growth by assumption. A lack of deposition by the precursor alone, or a window's upper end, is therefore no sign that it's stable. In the other limit, if its carbon can also become graphite with no barrier, which may be too easy, the precursor alone first goes on depositing at 225 °C in rev-vdW-DF2. Only bare C atoms and chains become graphite, so any other fragments can jam the face, and delay that by over 100 K. RuO2 or RuO3 leaves as fast as its vapour pressure in the model allows at 550 to 650 °C in rev-vdW-DF2; 600 to 650 °C in r²SCAN+rVV10; 525 to 650 °C in optB88-vdW; 400 to 575 °C in RPBE. That rate is an upper bound, and the pressure can be several powers of ten off, so any etching, onset or end of growth there is unsure. Growth counts as self-limited at 350 to 450 °C in rev-vdW-DF2; 375 to 425 °C in optB88-vdW, though it's unlimited at a lower temperature. Only thresholds tell the two apart, so it may still rise in step with the dose. Up to 400 °C the film is etched as RuO4 in only some functionals (400 °C in RPBE), so that may be their error.", "rev-vdW-DF2": {"°C": [100, 150, 250, 300, 350, 400], "Ru in a cycle": [0, 8.5, 0.24, 1.9, 2.5, 4.6, 1.9], "Ru from the precursor alone, with no sink for its carbon": [0.013, 0, 0, 0, 0, 0, 0], "Ru from the precursor alone, if its residues can form solids, and its carbon graphite, with no barrier": [0.015, 0, 0, 6.3, 9.8, 0.59, 5.2], "atoms a nm² in a cycle with longer doses of Ru(cymene)(chd)": {"200 °C": {"times as long": [1, 10, 100], "Ru": [0.24, 0.7, 1.7]}, "225 °C": {"times as long": [1, 10, 100], "Ru": [0.69, 1.9, 6.4]}, "250 °C": {"times as long": [1, 10, 100], "Ru": [1.9, 4.6, 26]}, "275 °C, where a longer dose's amounts are still changing": {"times as long": [1, 10, 100], "Ru": [4.1, 11, 34]}, "300 °C, where a longer dose's amounts are still changing": {"times as long": [1, 10, 100], "Ru": [2.5, 4.4, 5.3]}}, "still_changing_in_the_last_cycle": "150 to 200 and 300 °C", "earlier_cycles_that_did_grow_where_the_last_doesn't,_if_ten_or_more": {"100 °C": 14}, "C left in broken ligands by its first dose": [16, 18, 21, 20, 20, 21, 20], "at_125_°C_where_the_cycles_give_no_growth": {"left_on_each_nm2": {"H*": 3.4, "CHCHC*": 2.9, "O*": 2.8, "CC(C)CHCHCC*": 0.68}}}, "r²SCAN+rVV10": {"°C": [100, 150, 250, 300, 350, 400], "Ru in a cycle": [0.014, 0.05, 0.036, 0.019, 0.52, 17, 1.8], "Ru from the precursor alone, with no sink for its carbon": [0.021, 0.026, 0, 0, 0, 0, 0], "Ru from the precursor alone, if its residues can form solids, and its carbon graphite, with no barrier": [0.021, 0, 0, 0.082, 1.8, 3.3, 5.5], "atoms a nm² in a cycle with longer doses of Ru(cymene)(chd)": {"300 °C": {"times as long": [1, 10, 100], "Ru": [0.52, 1.6, 7.8]}, "325 °C": {"times as long": [1, 10, 100], "Ru": [0.89, 2.2, 10]}}, "earlier_cycles_that_did_grow_where_the_last_doesn't,_if_ten_or_more": {"50 °C": 11, "150 °C": 13, "200 °C": 41, "225 °C": 17, "250 °C": 16, "275 °C": 19}, "C left in broken ligands by its first dose": [16, 17, 21, 21, 20, 20, 20], "at_150_°C_where_the_cycles_give_no_growth": {"left_on_each_nm2": {"H*": 5.8, "CHCHC*": 3.9, "O*": 2.8, "cyclo[C(C)CCC(CC)CHCH]*": 0.5}, "most_limiting_step": "H2* → H2(g), in the dose and purge of Ru(cymene)(chd). Its barrier on the bare face is 0.76 eV. Made ten times faster both ways, it raises the growth a few cycles later from 0.049 to 0.17, the most of 11 tried that pile up no residue."}}, "optB88-vdW": {"°C": [100, 150, 250, 300, 350, 400], "Ru in a cycle": [0, 2.0, 24, 660, 38000, 1900, 3.5], "Ru from the precursor alone, with no sink for its carbon": [0.022, 0, 34, 8.8, 0, 0, 0], "Ru from the precursor alone, if its residues can form solids, and its carbon graphite, with no barrier": [0.025, 0, 18, 150, 11000], "atoms a nm² in a cycle with longer doses of Ru(cymene)(chd)": {"150 °C": {"times as long": [1, 10, 100], "Ru": [2.0, 18, 170]}}, "still_changing_in_the_last_cycle": "100, 175 and 250 °C", "earlier_cycles_that_did_grow_where_the_last_doesn't,_if_ten_or_more": {"100 °C": 29}, "C left in broken ligands by its first dose": [16, 16, 16, 17, 19, 20, 20]}, "RPBE": {"°C": [100, 150, 250, 300, 350, 400], "Ru in a cycle": [6.8, 120, 20, 3900, 33000, 100000, -7600], "Ru from the precursor alone, with no sink for its carbon": [0.094, 1.9, 45, 580, 500, 32, 10], "Ru from the precursor alone, if its residues can form solids, and its carbon graphite, with no barrier": [0.088, 6.3, 180, 3800, 31000, 93000, 74000], "atoms a nm² in a cycle with longer doses of Ru(cymene)(chd)": {"100 °C, where a longer dose's amounts are still changing": {"times as long": [1, 10, 100], "Ru": [6.8, 30, 260]}}, "still_changing_in_the_last_cycle": "100 to 175 °C", "C left in broken ligands by its first dose": [14, 8.3, 7.2, 6.5, 6.2, 8.5, 12], "at_75_°C_where_the_cycles_give_no_growth": {"left_on_each_nm2": {"O*": 9.4, "H*": 1.6, "RuO(cymene)*": 1.5, "OH*": 0.41}, "most_limiting_step": "H* + O* → OH*, in the dose and purge of H2. Its barrier on the bare face is 1.34 eV. Made ten times faster both ways, it raises the growth a few cycles later from 0.0013 to 6.8, the most of 16 tried that pile up no residue."}}, "rev-vdW-DF2, if every adsorbate crowds every other": {"50 to 250 °C": "no growth of Ru, with solid RuO2 favoured", "275 to 350 °C": "unlimited growth, with solid C favoured", "375 to 400 °C": "self-limited growth", "425 to 525 °C": "unlimited growth, with solid C favoured", "550 to 650 °C": "etching"}}, "one_simulated_cycle": {"about": "Cycle 100 of rev-vdW-DF2's simulation at 275 °C, on each nm². Only the largest amounts are given.", "doses": [{"dose": "Ru(cymene)(chd)", "gases_given_off_less_taken_up": {"H2(g)": 8.1, "Ru(cymene)(chd)(g)": -4.1, "C6H6(g)": 4.1, "cyclo[C(C(CH2)(CH3))CHCHC(CH3)CHCH](g)": 4.1}, "left_after_its_purge": {"CC(C)CHCHCC*": 2.6, "O*": 0.95, "cyclo[C(C)CCC(CC)CHCH]*": 0.17}}, {"dose": "O2", "gases_given_off_less_taken_up": {"O2(g)": -7.5}, "left_after_its_purge": {"O*": 16, "CC(C)CHCHCC*": 2.6, "cyclo[C(C)CCC(CC)CHCH]*": 0.17}}, {"dose": "H2", "gases_given_off_less_taken_up": {"H2(g)": -15, "H2O(g)": 15}, "left_after_its_purge": {"CC(C)CHCHCC*": 2.6, "O*": 0.95, "cyclo[C(C)CCC(CC)CHCH]*": 0.17}}]}, "simulated_window_up_to_400_°C": {"rev-vdW-DF2": "150 to 300 and 350 to 400 °C", "r²SCAN+rVV10": "175 and 300 to 400 °C", "optB88-vdW": "375 to 400 °C", "RPBE": "none", "agreement": "The functionals disagree on whether there is one.", "rev-vdW-DF2, if every adsorbate crowds every other": "375 to 400 °C", "what the precursor's own deposition leaves of each window if its carbon can also become graphite with no barrier": {"rev-vdW-DF2": "150 to 200 and 350 °C", "r²SCAN+rVV10": "175 and 350 °C", "optB88-vdW": "none"}, "caveat": "Within rev-vdW-DF2's window, a long dose of the precursor by itself favours solid C. It might go on decomposing on that solid, which the model can't show, so a real window may end far lower.", "solids_within_a_cycle": "At 275 °C rev-vdW-DF2 favours solid C after Ru(cymene)(chd), by 0.25 eV an atom; and RuO2 after O2, by 0.70 eV an atom; and C after H2, by 0.19 eV an atom. The model keeps such atoms on top, for another dose to remove, so a real film may be less pure, or that solid."}}